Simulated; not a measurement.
{"material": "amorphous Al₂Si₂O₇ on monolayer MoSe₂", "family": "amorphous insulators on monolayer channels", "design": {"channel": "MoSe2", "host": "Si", "guest": "Al", "share": 0.5, "nitrogen": 0}, "what": "one periodic stack of amorphous Al₂Si₂O₇ and monolayer MoSe₂, with two interfaces", "formula": "Al26Mo12H8O95Se24Si26", "method": "A stack is periodic, with one perfect trigonal prismatic sheet of 12 formula units between the two faces of a film of the insulator. The film was melted and quenched alone by the learned potential PET-MAD, with every mass set to 25 u, and four hydrogens on each face, which extra anions balance (two H₂O in an oxide). Restraints kept it within 21 Å, the anions apart, and each hydrogen on an anion near its face. That potential, with D3's dispersion, laid the sheet on the film and set the stack's height. Then r²SCAN+rVV10 relaxed its atoms for up to about eight steps at Γ, and r²SCAN at one other k-point lined up the sheet and the film's middle by the potentials at their atoms. The insulator's edges are medians over 6 cells of the glass alone, which PET-MAD quenched and r²SCAN relaxed. They are from PBE0 with 1/ε∞ of exact exchange, in one snapshot of PET-MAD's zero-point and 300 K vibrations. The sheet is cut from the 2H crystal, as r²SCAN+rVV10 relaxes that. Its edges are the free sheet's in HSE06, each moved as spin–orbit coupling moves r²SCAN's. The code is our DFT code, but for the crystal, the spin–orbit shifts and the glass's ε∞, which are VASP's.", "check_against_measurements": {"summary": "This method failed its check, against 20 barriers for holes by photoemission on MoS₂ and WS₂ of one or more layers. A change of insulator was 1.31 eV off (root mean square), where 0.5 was allowed and predicting no change gives 1.28. The values were 1.0 eV off, and the worst, one each of TiO₂ and ZnO, 2.5 eV. Three changes of channel on silica were 0.95 eV off, against 0.57. Six conduction edges by internal photoemission were from 0.4 eV too low to 1.4 eV too high. These figures are from before hydrogen was tethered to the anions in the melt. The channel's gap, which the barrier for electrons subtracts, is unchecked, as are the density, the permittivity and the bonds.", "properties": {}}, "caveats": ["The barriers rest on the dipoles of the film's faces, which the potential and the assumed amount of hydrogen set, and the standard errors leave that out. The potential feels no long-range field, and nothing keeps a film unpolarised. So a stack's barriers are for the film's middle, between faces whose own can differ by 2 eV. An insulator that is grown on a sheet may meet it quite differently, and its screening of the sheet's gap isn't included.", "A stack has a gap if r²SCAN gives it over 0.3 eV at its one k-point. The others are averaged in, and the mean is unsound if they are the majority.", "By our own rule, a cell is partly crystallised if its cations' strongest Bragg peak is over half a perfect crystal's. Glassy ones have 0.15 to 0.4 of it, and some lie between.", "The hybrid's gaps of these glasses can miss those of real films by about 2 eV either way. Silica's is 9.9 eV against a measured 8.9 (Afanas'ev and Stesmans, 2000).", "The quick quench leaves defects in some films, such as molecules of water, or silicon with under four anions."], "this_stack": {"electron_barrier_ev": 1.905, "hole_barrier_ev": 4.85, "r2scan_gap_at_one_k_point_ev": 1.976}, "mean_of_all_stacks": {"electron_barrier_ev": 2.171, "hole_barrier_ev": 4.585, "percent_with_a_gap": 100.0}, "partly_crystallised": false, "strongest_bragg_peak_of_the_cations": 0.196, "closest_pair_across_without_hydrogen": {"atoms": "Se–Al", "angstrom": 2.79}, "hydrogens_on_no_anion": 0, "oxygens_with_two_or_more_hydrogens": 0, "silicons_with_under_four_anions": 0, "quench_ps": 14.1, "structure_from_learned_potential": {"lattice_angstrom": [[11.46, 0.0, 0.0], [-5.73, 9.924, 0.0], [0.0, 0.0, 27.096]], "sites_fractional": [["Mo", 0.1799, 0.6994, 0.0549], ["Se", 0.8438, 0.3661, 0.9924], ["Se", 0.8439, 0.3636, 0.1143], ["Mo", 0.3446, 0.0317, 0.054], ["Se", 0.0124, 0.6998, 0.9943], ["Se", 0.0136, 0.7008, 0.1164], ["Mo", 0.1759, 0.1966, 0.0524], ["Se", 0.8461, 0.865, 0.9924], ["Se", 0.8415, 0.8647, 0.1141], ["Mo", 0.3455, 0.5331, 0.0517], ["Se", 0.0083, 0.197, 0.9924], ["Se", 0.0105, 0.1985, 0.1138], ["Mo", 0.5121, 0.8652, 0.0535], ["Se", 0.177, 0.5342, 0.9923], ["Se", 0.1795, 0.5295, 0.1137], ["Mo", 0.5133, 0.3645, 0.0525], ["Se", 0.1767, 0.0292, 0.9923], ["Se", 0.1784, 0.0343, 0.115], ["Mo", 0.6774, 0.6977, 0.0529], ["Se", 0.3452, 0.364, 0.9916], ["Se", 0.3445, 0.3654, 0.1111], ["Mo", 0.8428, 0.0311, 0.0532], ["Se", 0.5127, 0.7, 0.9911], ["Se", 0.5103, 0.6969, 0.1139], ["Mo", 0.677, 0.1977, 0.0532], ["Se", 0.3447, 0.865, 0.9937], ["Se", 0.3471, 0.8662, 0.1152], ["Mo", 0.8444, 0.5315, 0.0546], ["Se", 0.5104, 0.1964, 0.9919], ["Se", 0.5114, 0.1988, 0.1145], ["Mo", 0.0115, 0.8667, 0.0549], ["Se", 0.6805, 0.532, 0.9921], ["Se", 0.6764, 0.5311, 0.1144], ["Mo", 0.0105, 0.3648, 0.053], ["Se", 0.6772, 0.0314, 0.9919], ["Se", 0.6775, 0.032, 0.1145], ["Si", 0.8017, 0.7782, 0.5942], ["O", 0.5874, 0.9672, 0.6092], ["Al", 0.7224, 0.3682, 0.6703], ["O", 0.4141, 0.4166, 0.518], ["Si", 0.9823, 0.838, 0.6819], ["Al", 0.7073, 0.4851, 0.5704], ["O", 0.2296, 0.8912, 0.2276], ["O", 0.1319, 0.9503, 0.6941], ["Si", 0.5475, 0.115, 0.4316], ["Al", 0.4507, 0.8947, 0.3407], ["O", 0.8115, 0.4736, 0.6142], ["Al", 0.8832, 0.9724, 0.8482], ["Si", 0.8086, 0.6838, 0.4955], ["Si", 0.9561, 0.6048, 0.3094], ["O", 0.9767, 0.6996, 0.6678], ["O", 0.651, 0.2038, 0.6564], ["O", 0.4441, 0.9521, 0.283], ["O", 0.6723, 0.4631, 0.8613], ["O", 0.6097, 0.6898, 0.6855], ["O", 0.2951, 0.8253, 0.3693], ["O", 0.8076, 0.8814, 0.3738], ["O", 0.0742, 0.1594, 0.2293], ["Al", 0.7006, 0.8091, 0.3164], ["O", 0.6519, 0.6492, 0.3032], ["O", 0.9909, 0.574, 0.8866], ["O", 0.7273, 0.9671, 0.4448], ["O", 0.0502, 0.0249, 0.3131], ["O", 0.556, 0.2475, 0.4102], ["O", 0.9339, 0.2113, 0.4583], ["O", 0.9075, 0.8646, 0.6362], ["O", 0.1223, 0.2924, 0.8113], ["O", 0.8492, 0.0798, 0.7969], ["O", 0.3465, 0.3587, 0.2249], ["Si", 0.1434, 0.2464, 0.8647], ["O", 0.5782, 0.8475, 0.3422], ["O", 0.9093, 0.7718, 0.4505], ["O", 0.231, 0.1139, 0.7828], ["Si", 0.7829, 0.1115, 0.476], ["O", 0.6848, 0.1679, 0.4635], ["O", 0.3694, 0.5563, 0.4629], ["O", 0.9766, 0.2684, 0.7187], ["O", 0.4095, 0.1507, 0.247], ["Si", 0.0202, 0.2699, 0.662], ["O", 0.7522, 0.5307, 0.5089], ["O", 0.1617, 0.3612, 0.9052], ["O", 0.5223, 0.8541, 0.5318], ["Al", 0.5866, 0.5098, 0.8207], ["O", 0.3867, 0.4516, 0.6441], ["O", 0.2528, 0.8191, 0.886], ["O", 0.2925, 0.2336, 0.5925], ["Al", 0.0877, 0.7382, 0.2179], ["O", 0.9279, 0.3586, 0.2259], ["O", 0.5416, 0.4655, 0.4176], ["Si", 0.9606, 0.5662, 0.6417], ["Si", 0.3395, 0.9978, 0.2652], ["Si", 0.1856, 0.8686, 0.3577], ["O", 0.6865, 0.6162, 0.6021], ["Al", 0.6692, 0.5116, 0.3055], ["Al", 0.2624, 0.0804, 0.7239], ["O", 0.8082, 0.5177, 0.3315], ["O", 0.9192, 0.8513, 0.8286], ["O", 0.0157, 0.1037, 0.8799], ["O", 0.0721, 0.6031, 0.6016], ["Al", 0.5171, 0.5502, 0.4637], ["Si", 0.0674, 0.4783, 0.2507], ["O", 0.8819, 0.8101, 0.7299], ["O", 0.3519, 0.2348, 0.6909], ["Si", 0.4805, 0.3246, 0.389], ["O", 0.291, 0.2501, 0.8652], ["O", 0.7236, 0.8539, 0.5799], ["O", 0.2658, 0.2578, 0.3002], ["O", 0.3453, 0.8963, 0.7948], ["O", 0.9875, 0.0144, 0.4614], ["Si", 0.3105, 0.7812, 0.8374], ["Al", 0.1959, 0.126, 0.3503], ["O", 0.3243, 0.2213, 0.392], ["Al", 0.0286, 0.5514, 0.8271], ["Al", 0.0744, 0.9186, 0.4552], ["O", 0.3724, 0.1642, 0.5154], ["Si", 0.0512, 0.1778, 0.4437], ["O", 0.1315, 0.2174, 0.6621], ["O", 0.6052, 0.425, 0.2462], ["O", 0.556, 0.0255, 0.3859], ["O", 0.1808, 0.2891, 0.4734], ["Si", 0.6633, 0.9421, 0.5612], ["Al", 0.9822, 0.9931, 0.2525], ["O", 0.6902, 0.3448, 0.7426], ["O", 0.1302, 0.6089, 0.215], ["Al", 0.9229, 0.0454, 0.3416], ["Al", 0.8129, 0.8678, 0.4381], ["Al", 0.6981, 0.7449, 0.7376], ["Al", 0.6908, 0.99, 0.38], ["Al", 0.979, 0.2588, 0.7807], ["Si", 0.5846, 0.7765, 0.8421], ["O", 0.2002, 0.6352, 0.8178], ["O", 0.554, 0.3456, 0.5745], ["O", 0.1086, 0.4198, 0.6402], ["O", 0.9047, 0.4627, 0.6905], ["Al", 0.714, 0.0978, 0.6558], ["Al", 0.1913, 0.549, 0.5975], ["Si", 0.4288, 0.8567, 0.5782], ["O", 0.4558, 0.7952, 0.8507], ["O", 0.0365, 0.5209, 0.3047], ["O", 0.0689, 0.1601, 0.3852], ["Si", 0.4087, 0.2884, 0.5513], ["O", 0.4463, 0.1447, 0.8332], ["O", 0.3391, 0.7151, 0.6027], ["O", 0.6821, 0.7055, 0.4739], ["Si", 0.2773, 0.4352, 0.5005], ["O", 0.6033, 0.4283, 0.6788], ["Al", 0.4335, 0.3007, 0.2701], ["Si", 0.7013, 0.0042, 0.7681], ["O", 0.1484, 0.9528, 0.3975], ["Si", 0.1949, 0.2916, 0.2536], ["O", 0.4206, 0.0105, 0.4642], ["O", 0.4657, 0.3534, 0.7871], ["O", 0.7753, 0.074, 0.5335], ["O", 0.7034, 0.6232, 0.7772], ["O", 0.5357, 0.6194, 0.844], ["O", 0.211, 0.472, 0.5441], ["O", 0.2572, 0.9973, 0.3177], ["Al", 0.8825, 0.7248, 0.7886], ["O", 0.1654, 0.4137, 0.2603], ["O", 0.8795, 0.1687, 0.6337], ["O", 0.879, 0.773, 0.5446], ["O", 0.9785, 0.8689, 0.2136], ["O", 0.9442, 0.655, 0.2545], ["O", 0.643, 0.8363, 0.7806], ["O", 0.7156, 0.8843, 0.8715], ["Si", 0.3315, 0.0075, 0.5115], ["Al", 0.5593, 0.5444, 0.6538], ["O", 0.1741, 0.9175, 0.5008], ["Si", 0.4627, 0.0518, 0.7905], ["O", 0.7029, 0.0083, 0.71], ["O", 0.5213, 0.364, 0.33], ["O", 0.8266, 0.1192, 0.3526], ["O", 0.8233, 0.943, 0.2806], ["O", 0.9385, 0.3881, 0.7975], ["Si", 0.3517, 0.2116, 0.8185], ["O", 0.3656, 0.9485, 0.5611], ["O", 0.939, 0.6071, 0.7849], ["Si", 0.2884, 0.291, 0.6474], ["Al", 0.5187, 0.3042, 0.7278], ["O", 0.0457, 0.7401, 0.3421], ["Al", 0.8601, 0.4444, 0.7544], ["O", 0.4361, 0.1128, 0.7389], ["O", 0.6071, 0.0574, 0.7926], ["H", 0.6526, 0.3873, 0.2293], ["H", 0.3641, 0.3818, 0.19], ["H", 0.8837, 0.276, 0.2445], ["H", 0.8987, 0.7852, 0.2225], ["H", 0.8996, 0.5538, 0.8922], ["H", 0.161, 0.7521, 0.8949], ["H", 0.6444, 0.3692, 0.8644], ["H", 0.2294, 0.4507, 0.8955]]}, "structure_after_r2scan": {"lattice_angstrom": [[11.46, 0.0, 0.0], [-5.73, 9.924, 0.0], [0.0, 0.0, 27.096]], "sites_fractional": [["Mo", 0.2156, 0.7482, 0.0545], ["Se", 0.8791, 0.4141, 0.9926], ["Se", 0.8807, 0.4145, 0.115], ["Mo", 0.3794, 0.0817, 0.0546], ["Se", 0.0479, 0.7498, 0.9942], ["Se", 0.0478, 0.7462, 0.1162], ["Mo", 0.2117, 0.2464, 0.0535], ["Se", 0.8818, 0.916, 0.9931], ["Se", 0.8773, 0.915, 0.1152], ["Mo", 0.3809, 0.5834, 0.0519], ["Se", 0.0434, 0.2455, 0.9933], ["Se", 0.0473, 0.2501, 0.1153], ["Mo", 0.5477, 0.9158, 0.0541], ["Se", 0.2129, 0.5831, 0.9914], ["Se", 0.2168, 0.5805, 0.1144], ["Mo", 0.5491, 0.4153, 0.053], ["Se", 0.2119, 0.0793, 0.9928], ["Se", 0.2137, 0.0832, 0.1164], ["Mo", 0.7134, 0.7478, 0.0534], ["Se", 0.3802, 0.4133, 0.9917], ["Se", 0.3815, 0.4174, 0.1119], ["Mo", 0.8788, 0.0817, 0.0546], ["Se", 0.5488, 0.7509, 0.9915], ["Se", 0.5462, 0.7473, 0.1145], ["Mo", 0.7133, 0.2479, 0.0542], ["Se", 0.3812, 0.9161, 0.9933], ["Se", 0.3818, 0.9157, 0.1159], ["Mo", 0.8797, 0.5806, 0.0542], ["Se", 0.5464, 0.2466, 0.9924], ["Se", 0.5472, 0.2494, 0.1155], ["Mo", 0.047, 0.9159, 0.0556], ["Se", 0.7154, 0.5822, 0.9918], ["Se", 0.7131, 0.5812, 0.1152], ["Mo", 0.0476, 0.4157, 0.0534], ["Se", 0.7137, 0.082, 0.9926], ["Se", 0.7128, 0.082, 0.116], ["Si", 0.795, 0.7684, 0.5947], ["O", 0.579, 0.9567, 0.609], ["Al", 0.7192, 0.3599, 0.6716], ["O", 0.4036, 0.4011, 0.5175], ["Si", 0.9791, 0.8294, 0.6821], ["Al", 0.7003, 0.4742, 0.5717], ["O", 0.2083, 0.8711, 0.232], ["O", 0.1291, 0.9424, 0.6941], ["Si", 0.5345, 0.0974, 0.4307], ["Al", 0.4378, 0.8767, 0.34], ["O", 0.8064, 0.4655, 0.6151], ["Al", 0.883, 0.9695, 0.8491], ["Si", 0.7974, 0.6697, 0.4956], ["Si", 0.9401, 0.5856, 0.3105], ["O", 0.9754, 0.6919, 0.668], ["O", 0.6501, 0.1966, 0.6559], ["O", 0.4312, 0.9376, 0.2832], ["O", 0.6735, 0.4588, 0.861], ["O", 0.6064, 0.6807, 0.6866], ["O", 0.2826, 0.8069, 0.369], ["O", 0.7946, 0.8639, 0.3732], ["O", 0.0567, 0.1386, 0.2287], ["Al", 0.6876, 0.7901, 0.3158], ["O", 0.6377, 0.6292, 0.3051], ["O", 0.9936, 0.5749, 0.8871], ["O", 0.7163, 0.951, 0.4441], ["O", 0.0382, 0.0058, 0.3123], ["O", 0.5413, 0.2284, 0.4085], ["O", 0.9222, 0.1961, 0.4565], ["O", 0.9038, 0.8541, 0.6359], ["O", 0.1225, 0.2844, 0.8083], ["O", 0.8463, 0.0733, 0.7967], ["O", 0.3269, 0.3364, 0.2214], ["Si", 0.1438, 0.2461, 0.8633], ["O", 0.5659, 0.8305, 0.3411], ["O", 0.8984, 0.7568, 0.4507], ["O", 0.2297, 0.1059, 0.7831], ["Si", 0.7718, 0.0958, 0.4748], ["O", 0.6721, 0.1509, 0.4628], ["O", 0.3579, 0.5389, 0.4617], ["O", 0.9682, 0.2581, 0.7185], ["O", 0.3914, 0.1331, 0.2469], ["Si", 0.0135, 0.258, 0.6622], ["O", 0.7458, 0.5184, 0.5102], ["O", 0.1656, 0.3681, 0.9006], ["O", 0.5159, 0.8411, 0.5319], ["Al", 0.5841, 0.5028, 0.8218], ["O", 0.3818, 0.4422, 0.6447], ["O", 0.2541, 0.8137, 0.8874], ["O", 0.2849, 0.2232, 0.5932], ["Al", 0.0594, 0.7262, 0.2185], ["O", 0.9021, 0.3398, 0.2264], ["O", 0.5298, 0.4472, 0.4173], ["Si", 0.9565, 0.5573, 0.6421], ["Si", 0.3244, 0.9816, 0.2661], ["Si", 0.1734, 0.8516, 0.3582], ["O", 0.6803, 0.6066, 0.6028], ["Al", 0.6589, 0.4934, 0.305], ["Al", 0.26, 0.0718, 0.7243], ["O", 0.794, 0.4987, 0.3348], ["O", 0.9176, 0.8479, 0.8283], ["O", 0.0147, 0.1052, 0.8795], ["O", 0.0663, 0.5917, 0.6014], ["Al", 0.5054, 0.5329, 0.4629], ["Si", 0.0449, 0.4616, 0.2482], ["O", 0.8785, 0.8007, 0.7299], ["O", 0.3487, 0.226, 0.6912], ["Si", 0.4674, 0.3076, 0.3873], ["O", 0.2897, 0.2462, 0.8649], ["O", 0.7161, 0.8447, 0.5824], ["O", 0.2498, 0.2444, 0.2983], ["O", 0.3422, 0.8894, 0.7956], ["O", 0.9757, 0.9995, 0.4608], ["Si", 0.3092, 0.7748, 0.8386], ["Al", 0.1853, 0.1115, 0.3479], ["O", 0.3105, 0.206, 0.3907], ["Al", 0.0273, 0.5456, 0.8282], ["Al", 0.0634, 0.9039, 0.4561], ["O", 0.3673, 0.1518, 0.5166], ["Si", 0.04, 0.1626, 0.4424], ["O", 0.1268, 0.2082, 0.6634], ["O", 0.5895, 0.4097, 0.2464], ["O", 0.5434, 0.0065, 0.3858], ["O", 0.169, 0.2727, 0.473], ["Si", 0.6563, 0.9312, 0.5614], ["Al", 0.9702, 0.973, 0.2517], ["O", 0.6878, 0.3365, 0.7426], ["O", 0.0988, 0.592, 0.2129], ["Al", 0.9109, 0.0272, 0.3402], ["Al", 0.8027, 0.8527, 0.4373], ["Al", 0.6954, 0.7366, 0.7385], ["Al", 0.6786, 0.9727, 0.3788], ["Al", 0.9758, 0.2516, 0.7807], ["Si", 0.5835, 0.7705, 0.8429], ["O", 0.1989, 0.6292, 0.8184], ["O", 0.5462, 0.3362, 0.5757], ["O", 0.1007, 0.4072, 0.6397], ["O", 0.9017, 0.4554, 0.6912], ["Al", 0.7094, 0.0879, 0.6562], ["Al", 0.1845, 0.5364, 0.5971], ["Si", 0.422, 0.8442, 0.5781], ["O", 0.4552, 0.7898, 0.851], ["O", 0.0219, 0.5034, 0.3038], ["O", 0.0568, 0.143, 0.384], ["Si", 0.4011, 0.2764, 0.5519], ["O", 0.4443, 0.1383, 0.8335], ["O", 0.3331, 0.702, 0.6026], ["O", 0.6698, 0.6884, 0.4735], ["Si", 0.2663, 0.4191, 0.4998], ["O", 0.599, 0.4195, 0.6795], ["Al", 0.4185, 0.2859, 0.2679], ["Si", 0.6981, 0.9961, 0.7684], ["O", 0.1366, 0.9334, 0.3989], ["Si", 0.1774, 0.2754, 0.2508], ["O", 0.408, 0.9945, 0.464], ["O", 0.4636, 0.3468, 0.7874], ["O", 0.7676, 0.061, 0.5326], ["O", 0.7017, 0.6161, 0.7783], ["O", 0.533, 0.6129, 0.8441], ["O", 0.2023, 0.4579, 0.5437], ["O", 0.2476, 0.9851, 0.32], ["Al", 0.8807, 0.7183, 0.7899], ["O", 0.1459, 0.3972, 0.2548], ["O", 0.8741, 0.1541, 0.6336], ["O", 0.868, 0.7637, 0.5438], ["O", 0.9671, 0.8443, 0.2138], ["O", 0.9174, 0.6318, 0.2565], ["O", 0.641, 0.829, 0.781], ["O", 0.7151, 0.8793, 0.8716], ["Si", 0.3219, 0.994, 0.5118], ["Al", 0.5543, 0.5352, 0.6549], ["O", 0.1634, 0.9068, 0.5025], ["Si", 0.4599, 0.0443, 0.7912], ["O", 0.6971, 0.9981, 0.7102], ["O", 0.5068, 0.3466, 0.3285], ["O", 0.8146, 0.1006, 0.3515], ["O", 0.8111, 0.9219, 0.2797], ["O", 0.9377, 0.3821, 0.7981], ["Si", 0.3496, 0.2048, 0.8189], ["O", 0.3571, 0.934, 0.5608], ["O", 0.937, 0.6004, 0.7854], ["Si", 0.2837, 0.2814, 0.6483], ["Al", 0.5157, 0.2964, 0.7287], ["O", 0.0337, 0.7237, 0.3418], ["Al", 0.8577, 0.4375, 0.7556], ["O", 0.4342, 0.105, 0.7392], ["O", 0.6044, 0.0499, 0.7929], ["H", 0.6337, 0.4039, 0.2172], ["H", 0.3517, 0.3763, 0.1883], ["H", 0.8583, 0.2586, 0.2458], ["H", 0.8747, 0.7708, 0.215], ["H", 0.9029, 0.5522, 0.8953], ["H", 0.1618, 0.7484, 0.8963], ["H", 0.6395, 0.3702, 0.8743], ["H", 0.2371, 0.4556, 0.8906]]}, "definitions": "The barrier for holes is the channel's valence edge less the insulator's, and that for electrons is the insulator's conduction edge less the channel's. By our own rule, the glass's valence edge passes over one filled level for every 20 anions, which in oxides usually puts it 0.2 to 0.7 eV under the highest, and with nitrogen can put it further. Its conduction edge passes over up to as many empty levels that are spread over fewer than ten atoms.", "run_times": ["r²SCAN and HSE06 on the channel in our DFT code, 2 runs (3 to 12 atoms): 10 to 58 s each on 16 vCPUs (AMD EPYC).", "melt, quench and vibrations of the glass with PET-MAD, 6 runs (121 atoms): 1,973 to 2,787 s each on 4 vCPUs (AMD EPYC).", "r²SCAN relaxation of the glass in our DFT code, 6 runs (121 atoms): 88 to 274 s each on 16 vCPUs (AMD EPYC).", "levels of the glass in our DFT code, once with HSE06 and twice with dielectric-dependent PBE0, 6 runs (121 atoms): 221 to 248 s each on 16 vCPUs (AMD EPYC).", "melt and quench of the film with PET-MAD, 16 runs (155 atoms): 986 to 2,612 s each on 4 vCPUs (AMD EPYC, Intel Xeon).", "relaxation of the sheet on the film with PET-MAD and D3, 16 runs (191 atoms): 326 to 920 s each on 4 vCPUs (AMD EPYC, Intel Xeon).", "r²SCAN+rVV10 relaxation of the stack in our DFT code, 16 runs (191 atoms): 73 to 183 s each on 16 vCPUs (AMD EPYC, Intel Xeon)."]}